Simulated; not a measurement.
{"formula": "K3YF6", "space_group": "P2_1/c", "property": "the optical frequencies, with the atoms that move in each", "method": {"name": "lattice dynamics at Γ, starting from the crystal as relaxed in rVV10", "program": "VASP 6.6.1", "run_in": "rVV10", "as_run": ["VASP calculated the vibrations at Γ from displacements in rVV10, for the relaxed crystal."], "in_general": "The harmonic frequencies at the zone centre of the primitive cell are calculated in the ground state's own method and magnetic order, for a metal or an insulator. They leave out the longitudinal shift, anharmonicity and the rest of the zone, so they can't show that a crystal is stable. Against 15 or more crystals' measurements, r²SCAN's and HSE06's highest frequency was typically 2 or 3% off, more if soft. Our DFT code gives the force constants, or VASP the forces on displaced atoms, from which our own scripts take them. The scripts impose the crystal's symmetry and the acoustic sum rule, and find the modes."}, "notes": ["VASP calculated the vibrations at Γ from displacements in rVV10, for the relaxed crystal."], "values": {"lowest_optical_vibration_at_Γ_in_cm⁻¹": 36, "highest_vibration_at_Γ_without_the_longitudinal_shift_in_cm⁻¹": 453}, "structure": {"cell": {"a": 6.296, "b": 6.583, "c": 10.8, "beta": 124.11}, "sites": [["K", "2a", 0, 0, 0], ["K", "4e", 0.2225, 0.0564, 0.743], ["Y", "2d", 0.5, 0, 0.5], ["F", "4e", 0.1672, 0.1794, 0.4482], ["F", "4e", 0.2502, 0.7304, 0.4219], ["F", "4e", 0.3978, 0.0645, 0.2735]], "relaxed_in": "rVV10", "starting_structure": "a calculated one from the Materials Project"}, "notes_on_the_results": {"notes": ["Optical vibrations at Γ in cm⁻¹, each with the element that has the largest share of its kinetic energy: 36 (51% F), 49 (56% F), 60 (78% F), 61 (62% F), 73 (35% K), 74 (83% F), 80 (66% K), 83 (41% K), 93 (59% K), 98 (63% F), 103 (65% F), 103 (61% F), 106 (84% K), 110 (68% K), 115 (49% K), 115 (49% K), 122 (59% K), 130 (52% F), 133 (55% K), 135 (67% F), 139 (69% K), 146 (48% K), 150 (58% K), 151 (81% K), 159 (47% K), 160 (52% K), 161 (62% F), 165 (40% K), 166 (45% F), 179 (45% K), 182 (63% K), 185 (44% F), 196 (74% F), 197 (72% F), 200 (86% F), 212 (61% F), 214 (99% F), 218 (88% F), 222 (98% F), 223 (59% F), 227 (53% F), 228 (89% F), 234 (50% F), 242 (99% F), 246 (72% F), 357 (100% F), 366 (100% F), 367 (100% F), 369 (76% F), 373 (75% F), 376 (74% F), 390 (99% F), 390 (73% F), 395 (74% F), 405 (70% F), 450 (100% F), 453 (100% F). In a polar crystal these are the transverse frequencies.", "Each element's frequency in cm⁻¹, if one of its atoms moved in every primitive cell, all in step, with the other atoms held, as a root mean square over sites and directions: K 142, Y 229 and F 253. The root mean square of all the frequencies at Γ, with the three acoustic ones as zero, is 223 cm⁻¹."]}, "run_times": {"this_calculation": ["VASP, rVV10 forces in one displaced cell for Γ phonons, 36 runs (20 atoms, 24 k-points): 4.1 to 19 min each on 16 vCPUs, summing to 4.9 h."]}}